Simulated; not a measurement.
{"series": "Capture at the levels of Ge_Al–Zn_Al in wurtzite AlN", "what_changes": "the charge", "about": "These values are gathered from the members' own records, and the series may have further members that aren't given here. A pair of members is compared in the methods that have both. The methods disagree on it if two put it in opposite orders, each by more than any stated margin, and it's otherwise too close to tell if one is within that margin. Signs are counted likewise. A percentage is null where the mean size is within the margin. Agreement between methods doesn't show that they're right.", "quantities": [{"quantity": "the level above the valence band, in eV", "methods_and_checks": ["DFT, in supercells of 120 to 224 sites, with the screened hybrid HSE06, r²SCAN with 1/ε∞ of exact exchange (DD-r²SCAN), the middle-range hybrid HISS and plain r²SCAN. Each has its own band edges and its own curves, along the line between the two charges' minima. A small v is a vacancy. HSE06's levels passed their lab check, missing 55 measured ones, mostly in Si, Ge and GaN, by 0.13 eV on average (10% of the gap), while HISS's and r²SCAN's failed it. HSE06's differences within a host missed by 0.14 eV, nearly their own mean size, its only three in oxides were about 0.4 eV too shallow, and no gate oxide or silicon nitride was checked."], "members": [{"member": "(+1/0)", "HSE06": 0.41, "DD-r²SCAN": 0.9, "HISS": 0.8, "r²SCAN": 0.08}, {"member": "(-1/-2)", "note": "-1 is never the stable charge. Its own record has further notes.", "HSE06": 4.69, "DD-r²SCAN": 5.28, "HISS": 5.19, "r²SCAN": 4.17}], "agreement": {"margin": 0.03, "all methods": {"on_each_member's_sign": {"agree": 2, "disagree": 0}, "on_each_pair's_order": {"agree": 1, "disagree": 0}}, "DD-r²SCAN against HSE06": {"on_each_member's_sign": {"agree": 2, "disagree": 0}, "on_each_pair's_order": {"agree": 1, "disagree": 0}, "mean_difference": 0.54, "mean_absolute_difference_as_percent_of_the_mean_size": 21.2, "mean_absolute_difference_in_changes_between_members_as_percent_of_their_mean_size": 2.3}, "HISS against HSE06": {"on_each_member's_sign": {"agree": 2, "disagree": 0}, "on_each_pair's_order": {"agree": 1, "disagree": 0}, "mean_difference": 0.445, "mean_absolute_difference_as_percent_of_the_mean_size": 17.5, "mean_absolute_difference_in_changes_between_members_as_percent_of_their_mean_size": 2.6}, "r²SCAN against HSE06": {"on_each_member's_sign": {"agree": 2, "disagree": 0}, "on_each_pair's_order": {"agree": 1, "disagree": 0}, "mean_difference": -0.425, "mean_absolute_difference_as_percent_of_the_mean_size": 16.7, "mean_absolute_difference_in_changes_between_members_as_percent_of_their_mean_size": 4.4}}}, {"quantity": "the mean of the two charges' relaxation energies, in eV", "methods_and_checks": ["DFT, in supercells of 120 to 224 sites, with the screened hybrid HSE06, r²SCAN with 1/ε∞ of exact exchange (DD-r²SCAN), the middle-range hybrid HISS and plain r²SCAN. Each has its own band edges and its own curves, along the line between the two charges' minima. A small v is a vacancy. These missed their lab check: 20 in HSE06, mostly in GaN, were too large by 0.17 eV on average (53% of their mean), as an offset and not a factor, though changes within a host were good to 28%."], "members": [{"member": "(+1/0)", "note": "r²SCAN's rests on an extended curve.", "HSE06": 0.65, "DD-r²SCAN": 0.79, "HISS": 0.9, "r²SCAN": 0.45}, {"member": "(-1/-2)", "note": "-1 is never the stable charge. Its own record has further notes.", "HSE06": 1.53, "DD-r²SCAN": 1.63, "HISS": 1.72, "r²SCAN": 1.45}], "agreement": {"margin": 0.03, "all methods": {"on_each_member's_sign": {"agree": 2, "disagree": 0}, "on_each_pair's_order": {"agree": 1, "disagree": 0}}, "DD-r²SCAN against HSE06": {"on_each_member's_sign": {"agree": 2, "disagree": 0}, "on_each_pair's_order": {"agree": 1, "disagree": 0}, "mean_difference": 0.12, "mean_absolute_difference_as_percent_of_the_mean_size": 11.0, "mean_absolute_difference_in_changes_between_members_as_percent_of_their_mean_size": 4.5}, "HISS against HSE06": {"on_each_member's_sign": {"agree": 2, "disagree": 0}, "on_each_pair's_order": {"agree": 1, "disagree": 0}, "mean_difference": 0.22, "mean_absolute_difference_as_percent_of_the_mean_size": 20.2, "mean_absolute_difference_in_changes_between_members_as_percent_of_their_mean_size": 6.8}, "r²SCAN against HSE06": {"on_each_member's_sign": {"agree": 2, "disagree": 0}, "on_each_pair's_order": {"agree": 1, "disagree": 0}, "mean_difference": -0.14, "mean_absolute_difference_as_percent_of_the_mean_size": 12.8, "mean_absolute_difference_in_changes_between_members_as_percent_of_their_mean_size": 13.6}}}]}